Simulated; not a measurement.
{"formula": "Au2HfAl", "space_group": "P6_3/mmc", "property": "Bader charges", "method": {"name": "r²SCAN, with Bader's analysis of the density", "program": "our DFT code", "known_error": "In our tests on over 100 crystals, our DFT code's and VASP's mean charges of an element differed by 0.01 e in the median, and by about 0.3 e at most, in perchlorates, where our DFT code's match a calculation with all the electrons."}, "notes": ["A Bader charge is not an oxidation state: in a salt it's usually smaller, and in an alloy it also counts how the atoms share the space.", "Our own script averages the atoms' charges, and gives any maximum of the density on a bond between two like atoms of a non-metal or metalloid to those atoms.", "Electrons between the atoms, as in an electride, count as an atom's unless the density has a maximum there.", "The values leave out spin–orbit coupling."], "values": {"mean_charges_e": {"Au": -1.75, "Hf": 1.83, "Al": 1.67}, "mean_basin_volumes_Å3": {"Au": 24.8, "Hf": 14.3, "Al": 8.8}}, "structure": {"cell": {"a": 4.414, "c": 8.628}, "sites": [["Au", "4f", "1/3", "2/3", 0.5893], ["Hf", "2c", "1/3", "2/3", 0.25], ["Al", "2a", 0, 0, 0]], "relaxed_in": "r²SCAN", "starting_structure": "a calculated one from the Alexandria database"}, "ground_state": {"method": "r²SCAN", "program": "our DFT code", "energy_above_hull_meV_per_atom": 54, "magnetic_order": "none"}, "run_times": {"this_property": ["Our DFT code, r²SCAN single point with Bader charges (8 atoms, 726 k-points): 30 s on 4 vCPUs (Intel Xeon)."]}}